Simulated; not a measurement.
{"formula": "Ca2ScSbO6", "space_group": "P2_1/c", "property": "orbital make-up of the electronic states", "method": {"name": "r²SCAN, with Löwdin's projections of the states", "program": "our DFT code", "known_error": "In our tests on 61 crystals, our DFT code and VASP agreed within 0.05 eV on a centre and 1 point on a share nine times in ten, but another choice of orbitals often changes a share by 10 to 60% of itself, and typically moves a centre by 0.1 eV, or by 0.3 for an early metal's d and 0.7 for a metal's p."}, "notes": ["Our DFT code projects the states on free atoms' orbitals, made orthogonal by Löwdin's method, and our own script averages over energy, so counts and shares are approximate.", "A shell's centre is the mean energy of the middle 80% of its filled states, over all its element's atoms, and its marks are the means around their 10% and 90% points. Its count includes its share of the bonds, so a formally empty shell has one too.", "What a shell has below the lowest energy that is counted, as in the 2s bands of N, O and F, is left out, so its count can be short.", "Energies are from the valence-band top, and states are counted down to −12 eV, or −17 for Sb 5s. A shell may have gaps between its marks, so its centre is a mean and needn't be a level. Weight in a distant band can pull a mark far out, and the centre too.", "The shares of the highest filled and the lowest empty state are means over any states that are degenerate with them. Those within 0.3 eV can differ, since a flatter band nearby can outweigh that state.", "The rest of the states lies in shells that aren't named, such as most elements' outer s, or in no orbital, as between the atoms. Most metals' empty p shells aren't projected on, so their neighbours' counts and shares take in part of that weight.", "The empty d shell of Ca is projected on for the shares, and not for the counts.", "The d shells of Ca and Sc are wide enough to take in part of the neighbours' states, so their weight in the filled states can be too high.", "These states are calculated without spin–orbit coupling, which would split Sb 5p.", "The remaining notes are on the crystal's structure and ground state.", "The gap in r²SCAN is typically 20 to 30% too narrow, by our tests."], "values": {"filled_shells": {"Sc 3d": {"electrons_per_atom": 1.2, "centre_eV": -2.24, "lower_mark_eV": -4.4, "upper_mark_eV": -0.8}, "Sb 5s": {"electrons_per_atom": 0.6, "centre_eV": -7.15, "lower_mark_eV": -7.3, "upper_mark_eV": -7.0}, "Sb 5p": {"electrons_per_atom": 1.1, "centre_eV": -3.99, "lower_mark_eV": -4.4, "upper_mark_eV": -3.3}, "O 2p": {"electrons_per_atom": 5.2, "centre_eV": -1.6, "lower_mark_eV": -4.2, "upper_mark_eV": -0.3}}, "shares_within_0.3_eV_of_the_valence_band_top_percent": {"O 2p": 95, "Ca 3d": 2, "Sc 3d": 1, "the rest": 2}, "shares_within_0.3_eV_of_the_conduction_band_bottom_percent": {"Sc 3d": 43, "Sb 5s": 28, "O 2p": 17, "Ca 3d": 3, "the rest": 9}, "shares_of_the_highest_filled_state_percent": {"O 2p": 97, "Ca 3d": 2, "the rest": 1}, "shares_of_the_lowest_empty_state_percent": {"Sc 3d": 43, "Sb 5s": 29, "O 2p": 15, "Ca 3d": 4, "the rest": 10}}, "structure": {"cell": {"a": 5.49, "b": 5.643, "c": 9.582, "beta": 124.95}, "sites": [["Ca", "4e", 0.2624, 0.05, 0.7497], ["Sc", "2a", 0, 0, 0], ["Sb", "2d", 0.5, 0, 0.5], ["O", "4e", 0.1616, 0.0329, 0.2574], ["O", "4e", 0.2581, 0.6972, 0.049], ["O", "4e", 0.3583, 0.2109, 0.0518]], "relaxed_in": "r²SCAN", "starting_structure": "a calculated one from the Materials Project"}, "ground_state": {"method": "r²SCAN", "program": "our DFT code", "energy_above_hull_meV_per_atom": 0, "magnetic_order": "none"}, "run_times": {"this_property": ["Our DFT code, r²SCAN single point with density of states, 2 runs (20 atoms, 100 k-points, 700-point k-mesh for the density of states): 29 to 42 s each on 16 vCPUs.", "Of these, the runs added for the analysis of the shells used 7.7 vCPU-minutes.", "Of these, the runs added for the analysis of the band edges used 11 vCPU-minutes."]}}